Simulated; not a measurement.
{"formula": "V5Fe5Si6", "space_group": "Amm2", "property": "orbital make-up of the electronic states", "method": {"name": "r²SCAN, with Löwdin's projections of the states", "program": "our DFT code", "known_error": "In our tests on 61 crystals, our DFT code and VASP agreed within 0.05 eV on a centre and 1 point on a share nine times in ten, but another choice of orbitals often changes a share by 10 to 60% of itself, and typically moves a centre by 0.1 eV, or by 0.3 for an early metal's d and 0.7 for a metal's p."}, "notes": ["Our DFT code projects the states on free atoms' orbitals, made orthogonal by Löwdin's method, and our own script averages over energy, so counts and shares are approximate.", "A shell's centre is the mean energy of the middle 80% of its filled states, over all its element's atoms, and its marks are the means around their 10% and 90% points. Its count includes its share of the bonds, so a formally empty shell has one too.", "Energies are from the Fermi level, and states are counted down to −12 eV, or −17 for V 3d and Si 3p. A shell may have gaps between its marks, so its centre is a mean and needn't be a level. Weight in a distant band can pull a mark far out, and the centre too.", "Densities of states are of both spins, and are converged to about 5%, except beside narrow peaks and in dips. Those at the Fermi level are averaged over about 0.1 eV, so beside a steep edge they take in its tail.", "The rest of the states lies in shells that aren't named, such as most elements' outer s, or in no orbital, as between the atoms. Most metals' empty p shells aren't projected on, so their neighbours' counts and shares take in part of that weight.", "The remaining notes are on the crystal's structure and ground state.", "r²SCAN puts the magnetic metals Cr, Fe and Co too low in energy beside many of their compounds, so one that has been made can seem unstable, most of all where that element is among its competing phases.", "r²SCAN can give a metal moments that are too large, or that the real one lacks, and can choose the wrong order."], "caution": "The crystal's structure or ground state is in some doubt; see the notes after the results.", "values": {"filled_shells": {"V 3d": {"electrons_per_atom": 4.0, "centre_eV": -1.94, "lower_mark_eV": -4.8, "upper_mark_eV": -0.4}, "Fe 3d": {"electrons_per_atom": 6.9, "centre_eV": -2.8, "lower_mark_eV": -5.2, "upper_mark_eV": -0.9}, "Si 3p": {"electrons_per_atom": 3.1, "centre_eV": -4.5, "lower_mark_eV": -8.0, "upper_mark_eV": -2.0}}, "states_at_the_fermi_level_per_eV_per_atom": 0.54, "mean_states_per_eV_per_atom_in_ranges_from_the_fermi_level": {"−1.5 to 0 eV": 0.71, "−0.3 to 0 eV": 0.55, "0 to 0.3 eV": 0.64, "0 to 1.5 eV": 0.85}, "shares_at_the_fermi_level_percent": {"V 3d": 50, "Fe 3d": 40, "Si 3p": 5, "the rest": 5}, "states_at_the_fermi_level_per_eV_per_atom_of_its_element": {"V 3d": 0.87, "Fe 3d": 0.69, "Si 3p": 0.072}}, "structure": {"cell": {"a": 4.678, "b": 11.834, "c": 6.993}, "sites": [["V", "2a", 0, 0, 0], ["V", "4d", 0, 0.1157, 0.3583], ["V", "4e", 0.5, 0.1068, 0.1325], ["Fe", "2b", 0.5, 0, 0.4909], ["Fe", "8f", 0.2496, 0.1688, 0.75], ["Si", "2a", 0, 0, 0.6456], ["Si", "2b", 0.5, 0, 0.8325], ["Si", "4d", 0, 0.2036, 0.0438], ["Si", "4e", 0.5, 0.1992, 0.4525]], "relaxed_in": "r²SCAN", "starting_structure": "a calculated one from the Materials Project"}, "ground_state": {"method": "r²SCAN", "program": "our DFT code", "energy_above_hull_meV_per_atom": 25, "magnetic_order": "ferrimagnetic", "kind_of_order_is_decided_in_this_method": false}, "notes_on_the_results": {"notes": ["Within 1.5 eV of the Fermi level the density of states, per eV and atom and averaged over about 0.1 eV, is highest (1.12) at the upper end of that range. Within 1.5 eV of the Fermi level it is lowest (0.52) at −0.10 eV.", "The remaining notes are on the crystal's structure and ground state.", "The magnetic order is undecided, since the lowest states are too close to rank with confidence.", "In its magnetic order, a distortion shifts atoms by up to 0.02 Å, which is averaged out in the structure that is given."]}, "run_times": {"this_property": ["Our DFT code, r²SCAN single point with density of states (16 atoms, 288 k-points, 1,694-point k-mesh for the density of states, spin-polarised): 6.1 min on 16 vCPUs (AMD EPYC)."]}}